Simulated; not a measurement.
{"formula": "Ni2TiIn", "space_group": "Fm-3m", "property": "relaxed structure and ground state", "method": {"name": "PBE+D3", "program": "dft", "in_general": "The crystal is relaxed with density functional theory in a plane-wave PAW code, using PBE+D3, with spin. That is PBE, a GGA functional, with the D3(BJ) correction for dispersion forces. DFT starts from a learned potential's guess (PET-MAD or PET-OMat) where that lies near the starting structure, and from the starting structure too where the guess goes far. A few collinear magnetic orders are tried wherever a moment survives, and the relaxation keeps the starting symmetry unless such an order lowers it. All this is at 0 K, for perfectly ordered crystals, without zero-point energy, spin–orbit coupling or a Hubbard U."}, "values": {"volume_Å3_per_atom": 13.84, "density_g_per_cm3": 8.4, "formation_energy_eV_per_atom": -0.377, "band_gap_eV": 0.0, "magnetic_order": "none"}, "structure": {"cell": {"a": 6.05}, "sites": [["Ni", "8c", 0.25, 0.25, 0.25], ["Ti", "4a", 0, 0, 0], ["In", "4b", 0.5, 0.5, 0.5]], "relaxed_in": "PBE+D3", "starting_structure": "a calculated one from the Materials Project", "before_relaxation": {"space_group": "Fm-3m", "cell": {"a": 6.126}, "sites": [["Ni", "8c", 0.25, 0.25, 0.25], ["Ti", "4a", 0, 0, 0], ["In", "4b", 0.5, 0.5, 0.5]]}}, "notes_on_the_results": {"notes": ["Relaxed Ni₂TiIn: space group Fm-3m, 4 atoms in the primitive cell, 13.84 Å³ per atom, 8.40 g/cm³", "Neighbours: Ni has 4 Ti at 2.62 Å, 4 In at 2.62 Å and 6 Ni at 3.02 Å. Ti has 8 Ni at 2.62 Å and 6 In at 3.02 Å. In has 8 Ni at 2.62 Å and 6 Ti at 3.02 Å.", "Formation energy: −0.377 eV per atom, from ferromagnetic fcc Ni (space group Fm-3m), ω-Ti (space group P6/mmm; PBE+D3 puts this form 15 meV per atom lower than hcp Ti) and fcc In (space group Fm-3m, not its usual form).", "Magnetism: no moments. No lower state came from starting with parallel or opposed spins.", "Band gap (PBE+D3): none, so it is a metal. The density of states at the Fermi level, averaged over about 0.1 eV, is 0.92 per eV per atom."]}, "run_times": {"this_calculation": ["PBE+D3 single point, 15 runs: from 3 s (4 atoms, 8×8×8 k-mesh, spin-polarised, light settings) to 11 s (8 atoms, 256 k-points, spin-polarised, light settings) on 4 vCPUs (AMD EPYC), summing to 89 s.", "PBE+D3 relaxation, 2 runs (4 atoms): 5 s (9×9×9 k-mesh, 5 steps) and 12 s (16×16×16 k-mesh, 3 steps) on 4 vCPUs (AMD EPYC).", "PBE+D3 single point with band energies (4 atoms, 9×9×9 k-mesh, bands at 132 k-points): 5 s on 4 vCPUs (AMD EPYC).", "s-dftd3, D3 dispersion energies at several volumes (4 atoms): 2 s on 4 vCPUs (AMD EPYC).", "Together these used 7.5 vCPU-minutes."]}}